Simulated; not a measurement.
{"series": "Atoms on a site of W, in monolayer WSSe", "what_changes": "what is put in", "about": "These values are gathered from the members' own records, and the series may have further members that aren't given here. A pair of members is compared in the methods that have both. The methods disagree on it if two put it in opposite orders, each by more than any stated margin, and it's otherwise too close to tell if one is within that margin. Signs are counted likewise. A percentage is null where the mean size is within the margin. Agreement between methods doesn't show that they're right.", "quantities": [{"quantity": "the neutral defect's formation energy, with every element from its own phase, in eV", "methods_and_checks": ["Plane-wave DFT, of single defects or pairs in free-standing monolayers, in cells of 72 to 252 sites at Γ, with no spin–orbit coupling. Each charge's lowest shape and spin was searched for, and charged cells are corrected to a lone defect. HSE06, r²SCAN+rVV10 and rev-vdW-DF2 are relaxed on their own lattices. The screened hybrid, whose exact exchange follows the sheet's screening, is a single point on HSE06's structure. X_Y is X on a site of Y, v a vacancy, ad an adatom and i an interstitial. The levels missed their lab check, by about 15% of the gap against 12 that were measured on substrates, and ordered those no better than chance. HSE06's type of doping was right in 24 of 26 cases. No formation energy was checked against a measurement."], "members": [{"member": "v_W", "HSE06": 6.59, "r²SCAN+rVV10": 5.95, "rev-vdW-DF2": 5.63}, {"member": "S_W", "HSE06": 6.19, "r²SCAN+rVV10": 5.56, "rev-vdW-DF2": 5.16}, {"member": "Ti_W", "note": "At the charge 0, r²SCAN+rVV10 has another shape or spin than HSE06, and rev-vdW-DF2 starts from that.", "HSE06": -0.51, "r²SCAN+rVV10": -0.73, "rev-vdW-DF2": -0.52}, {"member": "V_W", "note": "Its reservoir is a metal that HSE06 suits poorly.", "HSE06": -0.1, "r²SCAN+rVV10": -0.18, "rev-vdW-DF2": -0.06}, {"member": "Cr_W", "note": "Its reservoir is a metal that HSE06 suits poorly.", "HSE06": 1.4, "r²SCAN+rVV10": 0.75, "rev-vdW-DF2": 0.46}, {"member": "Mn_W", "note": "Its reservoir is a metal that HSE06 suits poorly.", "HSE06": 2.36, "r²SCAN+rVV10": 1.67, "rev-vdW-DF2": 1.55}, {"member": "Fe_W", "note": "Its reservoir is a metal that HSE06 suits poorly.", "HSE06": 2.98, "r²SCAN+rVV10": 2.92, "rev-vdW-DF2": 2.56}, {"member": "Co_W", "note": "Its reservoir is a metal that HSE06 suits poorly.", "HSE06": 3.65, "r²SCAN+rVV10": 3.5, "rev-vdW-DF2": 3.51}, {"member": "Ni_W", "note": "Its reservoir is a metal that HSE06 suits poorly. At the charge 0, r²SCAN+rVV10 has another shape or spin than HSE06, and rev-vdW-DF2 starts from that.", "HSE06": 4.18, "r²SCAN+rVV10": 3.83, "rev-vdW-DF2": 3.73}, {"member": "Se_W", "HSE06": 6.17, "r²SCAN+rVV10": 5.67, "rev-vdW-DF2": 5.32}, {"member": "Y_W", "HSE06": 0.43, "r²SCAN+rVV10": 0.02, "rev-vdW-DF2": 0.22}, {"member": "Zr_W", "HSE06": -0.76, "r²SCAN+rVV10": -0.99, "rev-vdW-DF2": -0.75}, {"member": "Nb_W", "HSE06": -0.73, "r²SCAN+rVV10": -0.8, "rev-vdW-DF2": -0.63}, {"member": "Mo_W", "HSE06": -0.3, "r²SCAN+rVV10": -0.35, "rev-vdW-DF2": -0.3}, {"member": "Ru_W", "note": "Its reservoir is a metal that HSE06 suits poorly.", "HSE06": 2.27, "r²SCAN+rVV10": 2.43, "rev-vdW-DF2": 2.39}, {"member": "Sn_W", "HSE06": 5.11, "r²SCAN+rVV10": 4.7, "rev-vdW-DF2": 4.75}, {"member": "Hf_W", "HSE06": -0.6, "r²SCAN+rVV10": -0.87, "rev-vdW-DF2": -0.61}, {"member": "Ta_W", "HSE06": -0.62, "r²SCAN+rVV10": -0.66, "rev-vdW-DF2": -0.5}, {"member": "Re_W", "note": "Its reservoir is a metal that HSE06 suits poorly.", "HSE06": 1.65, "r²SCAN+rVV10": 1.7, "rev-vdW-DF2": 1.7}], "agreement": {"margin": 0.1, "all methods": {"on_each_member's_sign": {"agree": 17, "disagree": 0, "too_close_to_tell": 2}, "on_each_pair's_order": {"agree": 162, "disagree": 1, "too_close_to_tell": 8}}, "r²SCAN+rVV10 against HSE06": {"on_each_member's_sign": {"agree": 17, "disagree": 0, "too_close_to_tell": 2}, "on_each_pair's_order": {"agree": 162, "disagree": 0, "too_close_to_tell": 9}, "mean_difference": -0.276, "mean_absolute_difference_as_percent_of_the_mean_size": 12.1, "mean_absolute_difference_in_changes_between_members_as_percent_of_their_mean_size": 10.1}, "rev-vdW-DF2 against HSE06": {"on_each_member's_sign": {"agree": 18, "disagree": 0, "too_close_to_tell": 1}, "on_each_pair's_order": {"agree": 163, "disagree": 1, "too_close_to_tell": 7}, "mean_difference": -0.303, "mean_absolute_difference_as_percent_of_the_mean_size": 14.2, "mean_absolute_difference_in_changes_between_members_as_percent_of_their_mean_size": 15.6}}}, {"quantity": "the (+1/0) level, in eV above the middle of each method's own gap", "methods_and_checks": ["Plane-wave DFT, of single defects or pairs in free-standing monolayers, in cells of 72 to 252 sites at Γ, with no spin–orbit coupling. Each charge's lowest shape and spin was searched for, and charged cells are corrected to a lone defect. HSE06, r²SCAN+rVV10 and rev-vdW-DF2 are relaxed on their own lattices. The screened hybrid, whose exact exchange follows the sheet's screening, is a single point on HSE06's structure. X_Y is X on a site of Y, v a vacancy, ad an adatom and i an interstitial. The levels missed their lab check, by about 15% of the gap against 12 that were measured on substrates, and ordered those no better than chance. HSE06's type of doping was right in 24 of 26 cases. No formation energy was checked against a measurement."], "members": [{"member": "v_W", "note": "HSE06's gap is 2.24 eV.", "HSE06": -1.04, "screened hybrid": -1.01, "r²SCAN+rVV10": -0.99, "rev-vdW-DF2": -1.0}, {"member": "S_W", "note": "HSE06's gap is 2.24 eV.", "HSE06": -0.9, "screened hybrid": -0.88, "r²SCAN+rVV10": -0.89, "rev-vdW-DF2": -0.94}, {"member": "Ti_W", "note": "HSE06's gap is 2.24 eV. The defect overlaps its images, so this value depends on the cell's size. In r²SCAN+rVV10 it moves by -0.15 eV from Γ to the zone's boundary. At the charge 0, r²SCAN+rVV10 has another shape or spin than HSE06, and rev-vdW-DF2 starts from that.", "HSE06": -1.17, "screened hybrid": -1.14, "r²SCAN+rVV10": -1.08, "rev-vdW-DF2": -1.08}, {"member": "V_W", "note": "HSE06's gap is 2.24 eV. The defect overlaps its images, so this value depends on the cell's size. In r²SCAN+rVV10 it moves by -0.13 eV from Γ to the zone's boundary. In r²SCAN+rVV10 with spin–orbit coupling a carrier spreads over the cell, unlike in HSE06.", "HSE06": -1.23, "screened hybrid": -1.21, "r²SCAN+rVV10": -1.15}, {"member": "Cr_W", "note": "HSE06's gap is 2.24 eV.", "HSE06": -1.26, "screened hybrid": -1.26, "r²SCAN+rVV10": -1.2}, {"member": "Mn_W", "note": "HSE06's gap is 2.24 eV.", "HSE06": -0.66, "screened hybrid": -0.48, "r²SCAN+rVV10": -0.46, "rev-vdW-DF2": -0.32}, {"member": "Fe_W", "note": "HSE06's gap is 2.24 eV.", "HSE06": -1.08, "screened hybrid": -0.86, "r²SCAN+rVV10": -0.68, "rev-vdW-DF2": -0.48}, {"member": "Co_W", "note": "HSE06's gap is 2.24 eV.", "HSE06": -0.77, "screened hybrid": -0.72, "r²SCAN+rVV10": -0.68, "rev-vdW-DF2": -0.5}, {"member": "Ni_W", "note": "HSE06's gap is 2.24 eV. At the charge 0, r²SCAN+rVV10 has another shape or spin than HSE06, and rev-vdW-DF2 starts from that.", "HSE06": -0.77, "screened hybrid": -0.63, "r²SCAN+rVV10": -0.73, "rev-vdW-DF2": -0.75}, {"member": "Se_W", "note": "HSE06's gap is 2.24 eV.", "HSE06": -0.83, "screened hybrid": -0.81, "r²SCAN+rVV10": -0.82, "rev-vdW-DF2": -0.88}, {"member": "Y_W", "note": "HSE06's gap is 2.24 eV. At the charge +1, r²SCAN+rVV10 has another shape or spin than HSE06, and rev-vdW-DF2 starts from that.", "HSE06": -1.14, "screened hybrid": -1.11, "r²SCAN+rVV10": -1.04, "rev-vdW-DF2": -1.01}, {"member": "Zr_W", "note": "HSE06's gap is 2.24 eV.", "HSE06": -1.19, "screened hybrid": -1.16, "r²SCAN+rVV10": -1.11, "rev-vdW-DF2": -1.12}, {"member": "Nb_W", "note": "HSE06's gap is 2.24 eV. The defect overlaps its images, so this value depends on the cell's size. In r²SCAN+rVV10 it moves by -0.14 eV from Γ to the zone's boundary. At the charge +1, r²SCAN+rVV10 has another shape or spin than HSE06, and rev-vdW-DF2 starts from that.", "HSE06": -1.34, "screened hybrid": -1.29, "r²SCAN+rVV10": -1.2}, {"member": "Mo_W", "note": "No such level was found in or near the gap."}, {"member": "Ru_W", "note": "HSE06's gap is 2.24 eV.", "HSE06": -0.36, "screened hybrid": -0.29, "r²SCAN+rVV10": -0.28, "rev-vdW-DF2": -0.34}, {"member": "Sn_W", "note": "HSE06's gap is 2.24 eV.", "HSE06": -0.78, "screened hybrid": -0.76, "r²SCAN+rVV10": -0.75, "rev-vdW-DF2": -0.79}, {"member": "Hf_W", "note": "HSE06's gap is 2.24 eV.", "HSE06": -1.18, "screened hybrid": -1.14, "r²SCAN+rVV10": -1.09, "rev-vdW-DF2": -1.11}, {"member": "Ta_W", "note": "HSE06's gap is 2.24 eV. The defect overlaps its images, so this value depends on the cell's size. In r²SCAN+rVV10 it moves by -0.12 eV from Γ to the zone's boundary. At the charge +1, r²SCAN+rVV10 has another shape or spin than HSE06, and rev-vdW-DF2 starts from that.", "HSE06": -1.33, "screened hybrid": -1.29, "r²SCAN+rVV10": -1.2, "rev-vdW-DF2": -1.15}, {"member": "Re_W", "note": "HSE06's gap is 2.24 eV.", "HSE06": 0.25, "screened hybrid": 0.27, "r²SCAN+rVV10": 0.25, "rev-vdW-DF2": 0.23}], "agreement": {"margin": 0.1, "all methods": {"on_each_member's_sign": {"agree": 18, "disagree": 0}, "on_each_pair's_order": {"agree": 108, "disagree": 4, "too_close_to_tell": 41}}, "screened hybrid against HSE06": {"on_each_member's_sign": {"agree": 18, "disagree": 0}, "on_each_pair's_order": {"agree": 119, "disagree": 0, "too_close_to_tell": 34}, "mean_difference": 0.0561, "mean_absolute_difference_as_percent_of_the_mean_size": 5.8, "mean_absolute_difference_in_changes_between_members_as_percent_of_their_mean_size": 13.9}, "r²SCAN+rVV10 against HSE06": {"on_each_member's_sign": {"agree": 18, "disagree": 0}, "on_each_pair's_order": {"agree": 112, "disagree": 2, "too_close_to_tell": 39}, "mean_difference": 0.0933, "mean_absolute_difference_as_percent_of_the_mean_size": 9.7, "mean_absolute_difference_in_changes_between_members_as_percent_of_their_mean_size": 21.2}, "rev-vdW-DF2 against HSE06": {"on_each_member's_sign": {"agree": 15, "disagree": 0}, "on_each_pair's_order": {"agree": 75, "disagree": 4, "too_close_to_tell": 26}, "mean_difference": 0.114, "mean_absolute_difference_as_percent_of_the_mean_size": 14.5, "mean_absolute_difference_in_changes_between_members_as_percent_of_their_mean_size": 43.1}}}, {"quantity": "the (0/-1) level, in eV above the middle of each method's own gap", "methods_and_checks": ["Plane-wave DFT, of single defects or pairs in free-standing monolayers, in cells of 72 to 252 sites at Γ, with no spin–orbit coupling. Each charge's lowest shape and spin was searched for, and charged cells are corrected to a lone defect. HSE06, r²SCAN+rVV10 and rev-vdW-DF2 are relaxed on their own lattices. The screened hybrid, whose exact exchange follows the sheet's screening, is a single point on HSE06's structure. X_Y is X on a site of Y, v a vacancy, ad an adatom and i an interstitial. The levels missed their lab check, by about 15% of the gap against 12 that were measured on substrates, and ordered those no better than chance. HSE06's type of doping was right in 24 of 26 cases. No formation energy was checked against a measurement."], "members": [{"member": "v_W", "note": "HSE06's gap is 2.24 eV.", "HSE06": 0.1, "screened hybrid": 0.12, "r²SCAN+rVV10": 0.13, "rev-vdW-DF2": 0.15}, {"member": "S_W", "note": "HSE06's gap is 2.24 eV.", "HSE06": 0.36, "screened hybrid": 0.38, "r²SCAN+rVV10": 0.41, "rev-vdW-DF2": 0.41}, {"member": "Ti_W", "note": "HSE06's gap is 2.24 eV. At the charge 0, r²SCAN+rVV10 has another shape or spin than HSE06, and rev-vdW-DF2 starts from that.", "HSE06": -0.27, "screened hybrid": -0.25, "r²SCAN+rVV10": -0.23, "rev-vdW-DF2": -0.26}, {"member": "V_W", "note": "HSE06's gap is 2.24 eV. In r²SCAN+rVV10 with spin–orbit coupling a carrier spreads over the cell, unlike in HSE06.", "HSE06": -0.38, "screened hybrid": -0.37, "r²SCAN+rVV10": -0.33, "rev-vdW-DF2": -0.37}, {"member": "Cr_W", "note": "HSE06's gap is 2.24 eV.", "HSE06": 0.55, "screened hybrid": 0.62, "r²SCAN+rVV10": 0.68, "rev-vdW-DF2": 0.88}, {"member": "Mn_W", "note": "HSE06's gap is 2.24 eV.", "HSE06": 0.4, "screened hybrid": 0.43, "r²SCAN+rVV10": 0.46, "rev-vdW-DF2": 0.59}, {"member": "Fe_W", "note": "HSE06's gap is 2.24 eV.", "HSE06": 0.27, "screened hybrid": 0.3, "r²SCAN+rVV10": 0.32, "rev-vdW-DF2": 0.47}, {"member": "Co_W", "note": "HSE06's gap is 2.24 eV.", "HSE06": 0.21, "screened hybrid": 0.23, "r²SCAN+rVV10": 0.27, "rev-vdW-DF2": 0.32}, {"member": "Ni_W", "note": "HSE06's gap is 2.24 eV. At the charge 0, r²SCAN+rVV10 has another shape or spin than HSE06, and rev-vdW-DF2 starts from that. At the charge -1, r²SCAN+rVV10 has another shape or spin than HSE06, and rev-vdW-DF2 starts from that.", "HSE06": 0.13, "screened hybrid": 0.18, "r²SCAN+rVV10": 0.36, "rev-vdW-DF2": 0.34}, {"member": "Se_W", "note": "HSE06's gap is 2.24 eV.", "HSE06": 0.32, "screened hybrid": 0.34, "r²SCAN+rVV10": 0.37, "rev-vdW-DF2": 0.37}, {"member": "Y_W", "note": "HSE06's gap is 2.24 eV.", "HSE06": -0.13, "screened hybrid": -0.12, "r²SCAN+rVV10": -0.13, "rev-vdW-DF2": -0.2}, {"member": "Zr_W", "note": "HSE06's gap is 2.24 eV.", "HSE06": -0.32, "screened hybrid": -0.29, "r²SCAN+rVV10": -0.26, "rev-vdW-DF2": -0.28}, {"member": "Nb_W", "note": "HSE06's gap is 2.24 eV. In r²SCAN+rVV10 with spin–orbit coupling a carrier spreads over the cell, unlike in HSE06.", "HSE06": -0.53, "screened hybrid": -0.49, "r²SCAN+rVV10": -0.43, "rev-vdW-DF2": -0.42}, {"member": "Mo_W", "note": "HSE06's gap is 2.24 eV.", "HSE06": 1.39, "screened hybrid": 1.37}, {"member": "Ru_W", "note": "HSE06's gap is 2.24 eV.", "HSE06": 0.89, "screened hybrid": 0.9, "r²SCAN+rVV10": 0.87, "rev-vdW-DF2": 0.86}, {"member": "Sn_W", "note": "HSE06's gap is 2.24 eV.", "HSE06": 0.08, "screened hybrid": 0.1, "r²SCAN+rVV10": 0.1, "rev-vdW-DF2": 0.03}, {"member": "Hf_W", "note": "HSE06's gap is 2.24 eV.", "HSE06": -0.3, "screened hybrid": -0.27, "r²SCAN+rVV10": -0.24, "rev-vdW-DF2": -0.27}, {"member": "Ta_W", "note": "HSE06's gap is 2.24 eV. In r²SCAN+rVV10 with spin–orbit coupling a carrier spreads over the cell, unlike in HSE06.", "HSE06": -0.51, "screened hybrid": -0.47, "r²SCAN+rVV10": -0.41, "rev-vdW-DF2": -0.4}, {"member": "Re_W", "note": "HSE06's gap is 2.24 eV.", "HSE06": 1.05, "screened hybrid": 1.08, "r²SCAN+rVV10": 1.04, "rev-vdW-DF2": 0.94}], "agreement": {"margin": 0.1, "all methods": {"on_each_member's_sign": {"agree": 17, "disagree": 0, "too_close_to_tell": 2}, "on_each_pair's_order": {"agree": 140, "disagree": 0, "too_close_to_tell": 31}}, "screened hybrid against HSE06": {"on_each_member's_sign": {"agree": 17, "disagree": 0, "too_close_to_tell": 2}, "on_each_pair's_order": {"agree": 154, "disagree": 0, "too_close_to_tell": 17}, "mean_difference": 0.0253, "mean_absolute_difference_as_percent_of_the_mean_size": 6.3, "mean_absolute_difference_in_changes_between_members_as_percent_of_their_mean_size": 3.2}, "r²SCAN+rVV10 against HSE06": {"on_each_member's_sign": {"agree": 16, "disagree": 0, "too_close_to_tell": 2}, "on_each_pair's_order": {"agree": 128, "disagree": 0, "too_close_to_tell": 25}, "mean_difference": 0.0589, "mean_absolute_difference_as_percent_of_the_mean_size": 16.5, "mean_absolute_difference_in_changes_between_members_as_percent_of_their_mean_size": 11.2}, "rev-vdW-DF2 against HSE06": {"on_each_member's_sign": {"agree": 16, "disagree": 0, "too_close_to_tell": 2}, "on_each_pair's_order": {"agree": 125, "disagree": 0, "too_close_to_tell": 28}, "mean_difference": 0.0689, "mean_absolute_difference_as_percent_of_the_mean_size": 25.9, "mean_absolute_difference_in_changes_between_members_as_percent_of_their_mean_size": 24.1}}}]}